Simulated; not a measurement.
{"formula": "GdFeO3", "space_group": "Pnma", "property": "the electronic and static permittivities, Born charges and optical vibrations at Γ", "method": {"name": "the dielectric response, starting from the crystal as relaxed in r²SCANh", "program": "our DFT code", "run_in": "PBEsol+U", "as_run": ["Perturbation theory here doesn't take r²SCANh with spin, so the crystal was relaxed again in PBEsol+U, with a U of 3.5 eV on Fe. Its cell is then 0.4% smaller, and its gap on the k-mesh is 2.03 eV."], "in_general": "Perturbation theory gives the electronic permittivity and Born charges, without dispersion corrections. Where it can't take the ground state's functional, the crystal is relaxed in another. Harmonic vibrations give the ions' part. Against measurements, r²SCAN's electronic permittivity was typically 5% off (HSE06's 2%), at worst 31% high or 66% low, and the top frequency 3%. Across 120 crystals, r²SCAN's static permittivity was typically 4% off below 20, and 21% above. Our DFT code gives the electrons' response and force constants. A repeat uses VASP. Our own scripts take slopes where VASP gives only forces or Berry phases, impose symmetry and sum rules, find the modes, and apply Gonze and Lee's formulas.", "caveats": ["In our tests on other crystals, without a U, PBEsol's electronic permittivity was typically 10% above measurement, and more at narrow gaps."]}, "notes": ["Our DFT code calculated the response to a field and the vibrations at Γ by perturbation theory in PBEsol+U, for the relaxed crystal, in its magnetic order and averaged over that order's domains."], "values": {"electronic_permittivity": 6.77, "static_permittivity": 29.6, "refractive_index": 2.601, "birefringence": 0.068, "lowest_optical_vibration_at_Γ_in_cm⁻¹": 78, "highest_vibration_at_Γ_without_the_longitudinal_shift_in_cm⁻¹": 621, "highest_vibration_at_Γ_with_the_longitudinal_shift_in_cm⁻¹": 621}, "structure": {"cell": {"a": 5.601, "b": 7.652, "c": 5.333}, "sites": [["Gd", "4c", 0.0638, 0.25, 0.4835], ["Fe", "4a", 0, 0, 0], ["O", "4c", 0.4666, 0.25, 0.6021], ["O", "8d", 0.1988, 0.553, 0.6972]], "relaxed_in": "r²SCANh", "starting_structure": "a measured one from the Crystallography Open Database"}, "notes_on_the_results": {"notes": ["Perturbation theory here doesn't take r²SCANh with spin, so the crystal was relaxed again in PBEsol+U, with a U of 3.5 eV on Fe. Its cell is then 0.4% smaller, and its gap on the k-mesh is 2.03 eV. In our tests on other crystals, without a U, PBEsol's electronic permittivity was typically 10% above measurement, and more at narrow gaps.", "Electronic permittivity ε∞, with the ions held: 6.97 along a, 6.61 along b and 6.72 along c, with a mean of 6.77. Well below the gap and above the vibrations, the mean gives a refractive index of 2.601, and the birefringence is 0.068.", "Born charges in e, as means over directions: Gd +4.04, Fe +4.12, O1 −2.74 (principal values −3.31, −2.91 and −1.99), O2 −2.71 (principal values −3.45, −2.44 and −2.23).", "Static permittivity, with the ions free and the cell held: 28.3 along a, 29.9 along b and 30.7 along c, with a mean of 29.6. Of the 22.9 that the ions add to the mean, 3.36 comes from the vibration at 239 cm⁻¹ (kinetic energy 63% Fe and 35% O), 2.93 from that at 296 cm⁻¹ (61% Fe and 36% O) and 2.86 from that at 230 cm⁻¹ (54% O and 44% Fe). The lowest vibration that adds 0.1 or more is at 153 cm⁻¹ (34% O, 33% Gd and 33% Fe), and adds 2.45. The polar vibrations' mean frequency, weighted by what each adds and taken over inverse squares, is 220 cm⁻¹.", "Optical vibrations at Γ, without the longitudinal shift, run from 78 to 621 cm⁻¹, and number 57. The lowest one's kinetic energy is 82% Gd and 10% O, and the highest one's 100% O. With the field that a long polar wave brings, the polar vibrations reach 605 cm⁻¹ at most, so the highest frequency is still the 621 of one that isn't polar."]}, "run_times": {"this_calculation": ["Our DFT code, PBEsol+U single point (20 atoms, 36 k-points, spin-polarised): 28 s on 4 vCPUs (AMD EPYC).", "Our DFT code, PBEsol+U single point (20 atoms, 180 k-points, spin-polarised): 33 s on 16 vCPUs (AMD EPYC).", "Our DFT code, PBEsol+U relaxation (20 atoms, 36 k-points, spin-polarised, 7 steps): 43 s on 16 vCPUs (AMD EPYC).", "Our DFT code, PBEsol+U single point with band energies, 2 runs (20 atoms, 180 k-points, spin-polarised): 42 s (bands at 5 k-points) and 73 s (bands at 102 k-points) on 16 vCPUs (AMD EPYC).", "Our DFT code, PBEsol+U DFPT Γ-point phonons, permittivity and Born charges with their ground state (20 atoms, 72 k-points, 288-point k-mesh for the field's response in a reduced basis, spin-polarised): 35 min on 16 vCPUs (AMD EPYC).", "Together these used 10 vCPU-hours."]}}